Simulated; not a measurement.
{"series": "Guests making the same hops into vacancies of amorphous W₃₉Si₂₃N₃₈, in which only the guest changes", "guest": "Sb", "host": "amorphous W₃₉Si₂₃N₃₈", "what": "One Sb atom on a site of W, hopping into a vacancy of that site's element beside it. A real glass needn't diffuse by vacancies, which can close up, above all when it's warm.", "method": "Plane-wave PAW DFT in our DFT code, in neutral cells at the host's own lattice, with a Gaussian smearing of 0.1 eV and no vibrational terms. r²SCAN relaxed the atoms to about 0.025 eV/Å, and ran climbing-image elastic bands to 0.06, at the one k-point (¼, ¼, ¼) and without the program's default test that a top has only one unstable direction. Its energies are single points with a search for lower electronic states, on a shifted 2×2×2 mesh, with a smooth cutoff centred on 510 eV, and are extrapolated to no smearing. PBEsol and RPBE have the same structures, scaled to the host's volume in that functional, with no relaxation or search of their own, so a very low barrier can come out negative. They start from r²SCAN's state, or for a foreign guest from V to Ni afresh, with a moment on it.", "search": "The learned potential PET-MAD-S 1.6 tried 24 random vacancies, each with up to three of its nearest like atoms. 21 stayed open at both ends of a hop with a barrier, and each took its easiest such hop. r²SCAN ran 12 of them for the host's own atom, and these are among those that it confirmed. So they aren't a fair sample of all its sites, and probably favour that atom over a guest. A guest starts from that atom's band. The potential also relaxed three bowed paths for it, and r²SCAN ran the lowest that went another way, if that was about as low. Other neighbours' hops, and the vacancy's way back round the guest, weren't tried.", "definitions": "The substitution energy is that of exchanging a host atom for the guest, with both elements as reservoirs. It and the binding count from any lower state to which the host relaxed once its atom was put back (host_settled_by_eV). A vacancy's formation energy is against its own element too. The binding is positive where the guest makes the vacancy cheaper to form. The barrier is the path's top over its start. The activation over the host's own atom is the guest's barrier, less that atom's on the same hop and less the binding. An element's reference is its crystal, relaxed in each functional: rhombohedral Sb; body-centred cubic W. A rate is (kT/h) exp(−barrier/kT), with that prefactor assumed, for a guest that is already at the start. It ignores the hop back, and so is no rate of diffusion. Neighbours lie within 0.45 Å of the sum of the two covalent radii. Charges and volumes are Bader's, and are null where the program warned of unstable basins at or beside the guest, and for Be, whose charges proved erratic. Moments are Hirshfeld's, and in a host that is otherwise no magnet a small one on the cell alone may be an artefact. atoms_near lists those within 3.6 Å of the guest, by their x, y and z from it in Å. band is at the one k-point, and gives each image's distance of the guest from its start in Å, and its energy in eV. Of the other bands, an unfinished one was usually stopped as too high, so its top is no saddle, and one to no well ends under 0.05 eV below its top. band's_warnings are the program's own codes. estimated_change_at_a_relaxed_volume_eV comes from the pressures and the bulk modulus, and isn't included in any value.", "lab_check": "This sort of host hasn't been checked. In metallic glasses, changes between guests in the main method's mean activation over the host's own atom missed those in measured activation energies of diffusion by 105% of their size.", "known_errors": "Sites differ, and one guest's barriers in one host scatter by a median 60% of their mean. A missed path leaves a barrier too high. Twice as many bowed paths from another seed moved 48 barriers by a mean of 0.000 eV (0.0% of their mean size). Going from the one k-point to the mesh moved 1309 barriers of voids and vacancies by a mean of 0.05 eV (5% of their mean size), and a 3×3×3 mesh then moved 16 voids' barriers by a mean of 0.02 eV (1% of their mean size). VASP's r²SCAN, on the same structures, differed from 23 barriers by a mean of 0.005 eV (0.5% of their mean size). The test of a top's order left 13 voids' barriers unchanged, 12 of them in metallic glasses. Three more, in trial cells of nitrides, gave no comparison, as the repeat found a lower start. No larger cell was tried.", "the_host": {"cells": "3 periodic cells with no surface, chosen from four or five for a low energy and no strong Bragg peak, though so small a cell can be partly ordered or demixed. Learned potentials quenched them from the melt (NEP89, under 1 GPa, at about 7 and 30 K/ps), with springs to keep hot anions from pairing. The learned PET-MAD-S 1.6 annealed each briefly and kept whichever of 330 or more local disturbances, swaps of unlike atoms among them, lowered it, and r²SCAN relaxed it to about zero stress. Such a glass can still settle further, and a deposited film can be more porous, less pure or crystalline.", "atoms_in_a_cell": {"N": 43, "Si": 26, "W": 43}, "in_r²SCAN_without_spin": {"density_g_cm3": 10.99, "one_cell's_rough_bulk_modulus_GPa": 190, "states_at_the_Fermi_level_per_eV_and_atom": 0.27, "mean_Bader_charges_e": {"N": -1.89, "Si": 1.61, "W": 0.91}}}, "over_the_hops": {"on_W_sites": {"substitution_energy_eV": {"count": 4, "mean": {"r²SCAN": 1.89, "PBEsol": 1.66, "RPBE": 1.72}, "r²SCAN's_range": [0.82, 3.02], "r²SCAN's_standard_error": 0.57, "methods'_agreement_beyond_0.05_eV": {"on_each_member's_sign": {"agree": 4, "disagree": 0}, "on_each_pair's_order": {"agree": 6, "disagree": 0}}}, "binding_to_the_vacancy_eV": {"count": 3, "mean": {"r²SCAN": 0.62, "PBEsol": 0.48, "RPBE": 0.59}, "r²SCAN's_range": [-0.17, 1.77], "r²SCAN's_standard_error": 0.59, "methods'_agreement_beyond_0.05_eV": {"on_each_member's_sign": {"agree": 3, "disagree": 0}, "on_each_pair's_order": {"agree": 3, "disagree": 0}}}, "barrier_eV": {"count": 4, "mean": {"r²SCAN": 1.56, "PBEsol": 1.32, "RPBE": 1.4}, "r²SCAN's_range": [0.86, 3.16], "r²SCAN's_standard_error": 0.54, "methods'_agreement_beyond_0.05_eV": {"on_each_member's_sign": {"agree": 4, "disagree": 0}, "on_each_pair's_order": {"agree": 5, "disagree": 0, "too_close_to_tell": 1}}}, "activation_over_the_host's_own_atom_eV": {"count": 3, "mean": {"PBEsol": -1.07, "RPBE": -0.93}, "r²SCAN's_range": [-1.81, 0.19], "r²SCAN's_standard_error": 0.64, "methods'_agreement_beyond_0.05_eV": {"on_each_member's_sign": {"agree": 3, "disagree": 0}, "on_each_pair's_order": {"agree": 2, "disagree": 0, "too_close_to_tell": 1}}}}}, "hops": [{"hop": 1, "cell": 1, "between_sites_of": "W", "doubts": ["Some of these results are doubtful; see the notes after them."], "barrier_eV": {"r²SCAN": 1.36, "PBEsol": 1.26, "RPBE": 1.18}, "end_over_start_eV": {"r²SCAN": 1.28, "PBEsol": 1.23}, "substitution_energy_eV": {"r²SCAN": 0.82, "PBEsol": 0.56, "RPBE": 0.65}, "binding_to_the_vacancy_eV": {"r²SCAN": -0.17, "PBEsol": -0.4, "RPBE": -0.22}, "activation_over_the_host's_own_atom_eV": {"r²SCAN": 0.19, "PBEsol": 0.25, "RPBE": 0.24}, "barrier_of_the_host's_own_atom_eV": {"r²SCAN": 1.34, "PBEsol": 1.42, "RPBE": 1.16}, "vacancy's_formation_energy_with_no_guest_eV": {"PBEsol": 0.91, "RPBE": 0.62}, "log10_of_the_hop's_rate_per_s": {"100 °C": {"r²SCAN": -5.4, "PBEsol": -4.2, "RPBE": -3.1, "spread": 2.3}, "400 °C": {"r²SCAN": 3.0, "PBEsol": 3.7, "RPBE": 4.3, "spread": 1.3}}, "in_r²SCAN": {"with_no_vacancy": {"distance_from_the_site_Å": 0.8, "neighbours": {"N": {"count": 1, "shortest_Å": 2.32, "mean_Å": 2.32}, "Si": {"count": 2, "shortest_Å": 2.63, "mean_Å": 2.76}, "W": {"count": 6, "shortest_Å": 2.79, "mean_Å": 2.97}}, "charge_e": 0.31, "volume_Å³": 19.8, "moment_μB": 0.0}, "at_the_start": {"neighbours": {"N": {"count": 1, "shortest_Å": 2.52, "mean_Å": 2.52}, "Si": {"count": 2, "shortest_Å": 2.6, "mean_Å": 2.75}, "W": {"count": 5, "shortest_Å": 2.72, "mean_Å": 2.96}}, "charge_e": 0.25, "volume_Å³": 21.4, "moment_μB": 0.0}, "at_the_top": {"neighbours": {"N": {"count": 1, "shortest_Å": 2.31, "mean_Å": 2.31}, "Si": {"count": 2, "shortest_Å": 2.61, "mean_Å": 2.76}, "W": {"count": 7, "shortest_Å": 2.77, "mean_Å": 3.03}}, "charge_e": 0.26, "volume_Å³": 20.5, "moment_μB": 0.0}, "moving_most_across_the_top": "the guest", "at_the_end": {"neighbours": {"N": {"count": 1, "shortest_Å": 2.51, "mean_Å": 2.51}, "Si": {"count": 2, "shortest_Å": 2.58, "mean_Å": 2.64}, "W": {"count": 9, "shortest_Å": 2.8, "mean_Å": 3.04}}, "charge_e": 0.1, "volume_Å³": 20.0, "moment_μB": 0.0}, "jump_Å": 2.05, "neighbours_left_behind": 4, "other_atoms_that_moved_over_1_Å": [], "band": [[0.0, 0.0], [0.2, 0.07], [0.4, 0.31], [0.8, 0.87], [1.2, 1.35], [1.6, 1.48], [2.0, 1.37]], "moved_with_spin": false, "rise_in_the_cell's_pressure_from_start_to_top_GPa": 0.24, "estimated_change_at_a_relaxed_volume_eV": {"barrier": -0.01}}, "notes_on_the_results": {"doubts": ["At the start, a host atom lies over 1 Å from its place in the hop of the host's own atom."]}}, {"hop": 2, "cell": 1, "between_sites_of": "W", "no_binding": "Beside the vacancy the guest led to an arrangement that is lower for the host's own atom too, and that gain would count as binding.", "doubts": ["Some of these results are doubtful; see the notes after them."], "barrier_eV": {"r²SCAN": 3.16, "PBEsol": 2.62, "RPBE": 2.69}, "end_over_start_eV": {"r²SCAN": 3.11, "PBEsol": 2.69, "RPBE": 2.63}, "substitution_energy_eV": {"r²SCAN": 1.03, "PBEsol": 0.85, "RPBE": 1.02}, "barrier_of_the_host's_own_atom_eV": {"r²SCAN": 1.41, "PBEsol": 1.29, "RPBE": 1.21}, "log10_of_the_hop's_rate_per_s": {"100 °C": {"r²SCAN": -29.7, "PBEsol": -22.5, "RPBE": -23.4, "spread": 7.2}, "400 °C": {"r²SCAN": -10.5, "PBEsol": -6.5, "RPBE": -7.0, "spread": 4.0}}, "in_r²SCAN": {"with_no_vacancy": {"distance_from_the_site_Å": 0.4, "neighbours": {"N": {"count": 2, "shortest_Å": 2.19, "mean_Å": 2.26}, "Si": {"count": 1, "shortest_Å": 2.58, "mean_Å": 2.58}, "W": {"count": 5, "shortest_Å": 2.78, "mean_Å": 3.05}}, "charge_e": 0.45, "volume_Å³": 21.2, "moment_μB": 0.0, "cell's_moment_μB": 0.3}, "at_the_start": {"neighbours": {"Si": {"count": 1, "shortest_Å": 2.92, "mean_Å": 2.92}, "W": {"count": 5, "shortest_Å": 2.75, "mean_Å": 2.93}}, "charge_e": -0.2, "volume_Å³": 25.0, "moment_μB": 0.0}, "at_the_top": {"neighbours": {"N": {"count": 1, "shortest_Å": 2.1, "mean_Å": 2.1}, "Si": {"count": 3, "shortest_Å": 2.6, "mean_Å": 2.71}, "W": {"count": 3, "shortest_Å": 2.7, "mean_Å": 2.9}}, "charge_e": 0.38, "volume_Å³": 21.8, "moment_μB": 0.0}, "moving_most_across_the_top": "N, 2.1 Å from the guest", "at_the_end": {"neighbours": {"N": {"count": 1, "shortest_Å": 2.11, "mean_Å": 2.11}, "Si": {"count": 4, "shortest_Å": 2.58, "mean_Å": 2.73}, "W": {"count": 4, "shortest_Å": 2.66, "mean_Å": 3.1}}, "charge_e": 0.38, "volume_Å³": 21.5, "moment_μB": 0.0}, "jump_Å": 2.44, "neighbours_left_behind": 3, "other_atoms_that_moved_over_1_Å": ["N 2.1", "Si 1.1", "Si 1.1", "N 1.0"], "band": [[0.0, 0.0], [0.1, 1.1], [0.5, 2.66], [0.7, 2.84], [0.5, 2.4], [0.6, 2.5], [0.8, 3.04], [1.2, 2.57], [1.8, 2.19], [2.0, 3.23], [2.4, 3.14]], "other_bands'_tops_eV": ["3.55 (unfinished)"], "moved_with_spin": false, "rise_in_the_cell's_pressure_from_start_to_top_GPa": 0.06, "estimated_change_at_a_relaxed_volume_eV": {"barrier": 0.0}}, "notes_on_the_results": {"doubts": ["The end lies under 0.05 eV below the top, on the band or in the single points, so the guest may fall straight back.", "At the start, a host atom lies over 1 Å from its place in the hop of the host's own atom."]}}, {"hop": 3, "cell": 2, "between_sites_of": "W", "barrier_eV": {"r²SCAN": 0.88, "PBEsol": 0.69, "RPBE": 0.8}, "end_over_start_eV": {"PBEsol": 0.55, "RPBE": 0.7}, "substitution_energy_eV": {"r²SCAN": 3.02, "PBEsol": 2.76, "RPBE": 2.69}, "binding_to_the_vacancy_eV": {"r²SCAN": 1.77, "PBEsol": 1.66, "RPBE": 1.79}, "activation_over_the_host's_own_atom_eV": {"r²SCAN": -1.81, "PBEsol": -1.73, "RPBE": -1.59}, "barrier_of_the_host's_own_atom_eV": {"r²SCAN": 0.93, "PBEsol": 0.76, "RPBE": 0.6}, "vacancy's_formation_energy_with_no_guest_eV": {"r²SCAN": 1.03, "PBEsol": 1.45, "RPBE": 1.05}, "log10_of_the_hop's_rate_per_s": {"100 °C": {"r²SCAN": 1.0, "PBEsol": 3.6, "RPBE": 2.1, "spread": 2.6}, "400 °C": {"r²SCAN": 6.5, "PBEsol": 8.0, "RPBE": 7.1, "spread": 1.5}}, "in_r²SCAN": {"with_no_vacancy": {"distance_from_the_site_Å": 0.2, "neighbours": {"Si": {"count": 3, "shortest_Å": 2.55, "mean_Å": 2.69}, "W": {"count": 9, "shortest_Å": 2.62, "mean_Å": 3.12}}, "charge_e": 0.2, "volume_Å³": 18.4, "moment_μB": 0.0}, "at_the_start": {"neighbours": {"N": {"count": 1, "shortest_Å": 2.52, "mean_Å": 2.52}, "Si": {"count": 3, "shortest_Å": 2.64, "mean_Å": 2.75}, "W": {"count": 6, "shortest_Å": 2.83, "mean_Å": 2.98}}, "charge_e": -0.08, "volume_Å³": 21.1, "moment_μB": 0.0, "atoms_near": "N 1.27 1.06 1.90; Si 2.21 0.90 -1.12; Si -2.58 0.57 -0.57; W 1.03 -2.56 -0.63; W 1.61 -0.93 2.15; W -1.29 -1.49 -2.08; W -0.75 0.89 2.65; Si 1.00 -0.73 -2.64; W 0.63 2.73 1.04; N -1.75 -0.83 2.56; N -0.07 2.32 -2.33; W -1.21 0.89 -3.11; N 2.06 -2.56 1.11; N 2.74 2.25 -0.16; Si -1.28 -3.35 -0.15"}, "at_the_top": {"neighbours": {"Si": {"count": 1, "shortest_Å": 2.66, "mean_Å": 2.66}, "W": {"count": 5, "shortest_Å": 2.74, "mean_Å": 2.86}}, "charge_e": 0.06, "volume_Å³": 20.8, "moment_μB": 0.0, "atoms_near": "N -1.09 -0.25 2.31; Si -1.93 1.39 -1.20; W -0.64 -0.84 -2.52; W 1.68 -1.91 -1.01; W -0.13 1.54 2.31; W 2.31 -0.20 1.64; N 1.81 1.78 1.43; Si -0.64 -2.83 -0.60; W -2.80 0.24 1.57; Si 1.68 -0.06 -2.89; Si 2.91 1.33 -1.21; N 2.77 -1.89 0.70; W 0.37 -1.07 3.33"}, "moving_most_across_the_top": "the guest", "at_the_end": {"neighbours": {"N": {"count": 1, "shortest_Å": 2.55, "mean_Å": 2.55}, "Si": {"count": 2, "shortest_Å": 2.62, "mean_Å": 2.74}, "W": {"count": 7, "shortest_Å": 2.79, "mean_Å": 3.04}}, "charge_e": -0.04, "volume_Å³": 21.6, "moment_μB": 0.0}, "jump_Å": 1.4, "neighbours_left_behind": 5, "other_atoms_that_moved_over_1_Å": [], "band": [[0.0, 0.0], [0.0, 0.03], [0.1, 0.12], [0.4, 0.41], [0.8, 0.88], [1.0, 0.9], [1.2, 0.89], [1.3, 0.82], [1.4, 0.78]], "moved_with_spin": false, "rise_in_the_cell's_pressure_from_start_to_top_GPa": -0.26, "estimated_change_at_a_relaxed_volume_eV": {"barrier": 0.02}}}, {"hop": 4, "cell": 3, "between_sites_of": "W", "barrier_eV": {"r²SCAN": 0.86, "PBEsol": 0.69, "RPBE": 0.91}, "end_over_start_eV": {"r²SCAN": 0.28, "PBEsol": 0.0, "RPBE": 0.27}, "substitution_energy_eV": {"r²SCAN": 2.7, "PBEsol": 2.49, "RPBE": 2.54}, "binding_to_the_vacancy_eV": {"r²SCAN": 0.27, "PBEsol": 0.17, "RPBE": 0.2}, "activation_over_the_host's_own_atom_eV": {"r²SCAN": -1.61, "PBEsol": -1.73, "RPBE": -1.46}, "barrier_of_the_host's_own_atom_eV": {"r²SCAN": 2.19, "PBEsol": 2.25, "RPBE": 2.16}, "log10_of_the_hop's_rate_per_s": {"100 °C": {"r²SCAN": 1.3, "PBEsol": 3.5, "RPBE": 0.6, "spread": 2.9}, "400 °C": {"r²SCAN": 6.7, "PBEsol": 8.0, "RPBE": 6.3, "spread": 1.7}}, "in_r²SCAN": {"with_no_vacancy": {"distance_from_the_site_Å": 0.4, "neighbours": {"N": {"count": 1, "shortest_Å": 2.09, "mean_Å": 2.09}, "Si": {"count": 2, "shortest_Å": 2.69, "mean_Å": 2.81}, "W": {"count": 6, "shortest_Å": 2.64, "mean_Å": 2.84}}, "charge_e": 0.31, "volume_Å³": 17.6, "moment_μB": 0.0}, "at_the_start": {"neighbours": {"N": {"count": 1, "shortest_Å": 2.08, "mean_Å": 2.08}, "Si": {"count": 2, "shortest_Å": 2.51, "mean_Å": 2.6}, "W": {"count": 5, "shortest_Å": 2.66, "mean_Å": 2.95}}, "charge_e": 0.45, "volume_Å³": 18.8, "moment_μB": 0.0}, "at_the_top": {"neighbours": {"N": {"count": 1, "shortest_Å": 2.04, "mean_Å": 2.04}, "Si": {"count": 2, "shortest_Å": 2.4, "mean_Å": 2.62}, "W": {"count": 2, "shortest_Å": 2.56, "mean_Å": 2.68}}, "charge_e": 0.55, "volume_Å³": 20.3, "moment_μB": 0.0}, "moving_most_across_the_top": "the guest", "at_the_end": {"neighbours": {"N": {"count": 2, "shortest_Å": 2.21, "mean_Å": 2.28}, "Si": {"count": 1, "shortest_Å": 2.55, "mean_Å": 2.55}, "W": {"count": 4, "shortest_Å": 2.72, "mean_Å": 3.04}}, "charge_e": 0.74, "volume_Å³": 19.2, "moment_μB": 0.0}, "jump_Å": 2.03, "neighbours_left_behind": 4, "other_atoms_that_moved_over_1_Å": ["Si 1.3"], "band": [[0.0, 0.0], [0.1, 0.1], [0.4, 0.36], [0.5, 0.17], [0.2, 0.15], [0.1, 0.05], [0.4, 0.37], [1.0, 0.96], [1.5, 0.71], [1.9, 0.35], [2.0, 0.23]], "band's_warnings": ["neb_end_point"], "moved_with_spin": false, "rise_in_the_cell's_pressure_from_start_to_top_GPa": -1.0, "estimated_change_at_a_relaxed_volume_eV": {"barrier": 0.04}}}], "run_times": ["r²SCAN relaxations and elastic bands in our DFT code, for a hop into a vacancy, 4 runs (111 atoms): 34 to 45 s each on one H200.", "searches for lower electronic states, and single points in r²SCAN, PBEsol and RPBE, in our DFT code, 6 runs (111 to 112 atoms): 32 to 93 s each on one H200.", "a search for paths on the learned potential PET-MAD-S 1.6, 4 runs (111 atoms): 580 to 890 s each on 4 vCPUs (AMD EPYC).", "r²SCAN relaxations and elastic bands in our DFT code, for a hop into a vacancy, 4 runs (111 atoms): 27 to 118 s each on one H100.", "searches for lower electronic states, and single points in r²SCAN, PBEsol and RPBE, in our DFT code, 10 runs (111 to 112 atoms): 30 to 109 s each on one H100.", "r²SCAN relaxations in our DFT code, of a guest on the host's site, 4 runs (112 atoms): 146 to 173 s each on 8 vCPUs (AMD EPYC 9755).", "r²SCAN relaxation of an element's crystal in our DFT code, 2 runs (1 to 2 atoms): 9 to 18 s each on 8 vCPUs (AMD EPYC).", "PBEsol relaxation of an element's crystal in our DFT code, 2 runs (1 to 2 atoms): 7 to 12 s each on 8 vCPUs (AMD EPYC).", "RPBE relaxation of an element's crystal in our DFT code, 2 runs (1 to 2 atoms): 8 to 16 s each on 8 vCPUs (AMD EPYC)."]}